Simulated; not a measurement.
{"material": "amorphous AlPO₄ on InGaAs₂", "family": "amorphous insulators on silicon, germanium and other cubic channels", "design": {"channel": "InGaAs2", "host": "P", "guest": "Al", "share": 0.5, "nitrogen": 0}, "what": "one cell of amorphous AlPO₄", "formula": "Al19O76P19", "method": "Quenched from the melt with the learned potential PET-MAD, which also gave the vibrations, and relaxed with its cell in r²SCAN (our DFT code). The gap with vibrations is from one snapshot, so its difference from the gap at rest is noisy. A gap is at Γ. It passes over one filled level for every 20 anions, and up to as many empty ones that are spread over fewer than ten atoms. The optical permittivity is from r²SCAN in VASP.", "check_against_measurements": {"summary": "This method failed its check, against internal photoemission from one group on 12 channels and photoemission from seven groups on silicon. Between channels, a change in the insulator's conduction edge over the channel's valence edge was 0.68 eV off (root mean square), where 0.5 was allowed and predicting no change gives 0.70. A change of insulator was 0.69 eV off for electrons, against 0.64, and 0.87 for holes, against 0.92. Without silica, both were about twice as far off as predicting no change. Against internal photoemission, the conduction edges of insulators other than silica lay 0.5 eV too low on silicon, on average, and 0.5 eV too high on germanium. Barriers for holes were 0.7 eV too high on average, and Al₂O₃'s and HfO₂'s on silicon 0.9 to 2.3 eV too high. Nine of the alloy channels weren't compared, SiGe among them. The channel's gap, which the barrier for electrons subtracts, is unchecked, as are the density, the permittivity and the bonds.", "properties": {}}, "caveats": ["By our own rule, a cell is partly crystallised if its cations' strongest Bragg peak is over half a perfect crystal's. Glassy ones have 0.15 to 0.4 of it, and some lie between.", "The hybrid's gaps of these glasses can miss those of real films by about 2 eV either way. Silica's is 9.9 eV against a measured 8.9 (Afanas'ev and Stesmans, 2000)."], "quench_ps": 13.8, "partly_crystallised": false, "density_g_cm3": 2.142, "optical_permittivity_zz": 2.053, "gap_ev": {"r2scan": 5.511, "hse06": 6.561, "dielectric_dependent_pbe0": 9.756, "dielectric_dependent_pbe0_with_vibrations": 9.357}, "cations": {"Al": {"anions_around": 4.211, "median_bond_angstrom": 1.767}, "P": {"anions_around": 4.0, "median_bond_angstrom": 1.53}}, "largest_force_left_ev_angstrom": 0.062, "structure_from_learned_potential": {"lattice_angstrom": [[12.17, 0.0, 0.0], [0.0, 12.17, 0.0], [0.0, 0.0, 12.17]], "sites_fractional": [["Al", 0.8618, 0.4874, 0.1596], ["O", 0.8338, 0.1525, 0.6843], ["O", 0.9139, 0.6643, 0.3595], ["O", 0.9307, 0.8162, 0.154], ["O", 0.484, 0.5321, 0.7584], ["O", 0.7374, 0.9698, 0.0966], ["Al", 0.2233, 0.9747, 0.2219], ["Al", 0.1586, 0.8243, 0.4487], ["O", 0.1039, 0.5418, 0.6648], ["P", 0.1605, 0.2102, 0.2757], ["O", 0.9244, 0.507, 0.0259], ["O", 0.8253, 0.465, 0.3112], ["P", 0.4292, 0.9352, 0.0682], ["O", 0.5404, 0.685, 0.6292], ["O", 0.3223, 0.9276, 0.1304], ["O", 0.8096, 0.3462, 0.1492], ["O", 0.6073, 0.6452, 0.9896], ["P", 0.9843, 0.9016, 0.2261], ["O", 0.0026, 0.0672, 0.4418], ["O", 0.2178, 0.8365, 0.8987], ["P", 0.2833, 0.6358, 0.1127], ["Al", 0.6461, 0.9001, 0.1781], ["O", 0.6252, 0.0955, 0.6686], ["O", 0.4611, 0.3258, 0.6819], ["Al", 0.8049, 0.2703, 0.0282], ["P", 0.9857, 0.4155, 0.9636], ["O", 0.4588, 0.7223, 0.8157], ["O", 0.0902, 0.9445, 0.1762], ["O", 0.4669, 0.8322, 0.3486], ["O", 0.5856, 0.1474, 0.4421], ["O", 0.3239, 0.2503, 0.5547], ["O", 0.1355, 0.9396, 0.5347], ["O", 0.5293, 0.9673, 0.8231], ["O", 0.119, 0.3602, 0.5779], ["P", 0.452, 0.061, 0.8603], ["P", 0.5602, 0.6316, 0.5073], ["O", 0.1887, 0.5321, 0.4786], ["O", 0.1773, 0.6324, 0.874], ["O", 0.2749, 0.4333, 0.803], ["Al", 0.9455, 0.5241, 0.3607], ["Al", 0.6626, 0.0039, 0.7815], ["O", 0.8557, 0.8289, 0.4756], ["P", 0.1011, 0.4829, 0.5543], ["O", 0.3653, 0.1006, 0.7892], ["O", 0.3633, 0.456, 0.557], ["O", 0.1168, 0.1307, 0.6023], ["P", 0.0584, 0.0359, 0.5474], ["Al", 0.1831, 0.2419, 0.5382], ["O", 0.1921, 0.3207, 0.2266], ["O", 0.7816, 0.9513, 0.7125], ["Al", 0.314, 0.5973, 0.5209], ["Al", 0.7807, 0.3291, 0.2935], ["P", 0.5771, 0.8478, 0.4047], ["P", 0.451, 0.6451, 0.7179], ["O", 0.3412, 0.6491, 0.6583], ["Al", 0.4765, 0.6988, 0.9581], ["O", 0.7514, 0.5825, 0.1288], ["O", 0.4933, 0.3268, 0.475], ["P", 0.8385, 0.0345, 0.6365], ["P", 0.5894, 0.2746, 0.8949], ["Al", 0.6354, 0.0459, 0.5292], ["O", 0.2318, 0.5259, 0.1398], ["P", 0.1558, 0.74, 0.9346], ["O", 0.1712, 0.2176, 0.3997], ["O", 0.2368, 0.1169, 0.2362], ["O", 0.0754, 0.372, 0.0421], ["O", 0.3765, 0.622, 0.0297], ["O", 0.0303, 0.753, 0.9485], ["O", 0.6446, 0.3224, 0.3464], ["O", 0.4468, 0.6253, 0.4526], ["O", 0.0092, 0.4919, 0.2311], ["O", 0.5404, 0.1548, 0.8942], ["O", 0.6204, 0.7335, 0.4457], ["O", 0.8434, 0.1327, 0.0419], ["O", 0.6567, 0.8991, 0.3233], ["O", 0.683, 0.29, 0.5513], ["P", 0.9446, 0.7634, 0.4289], ["O", 0.962, 0.9986, 0.6297], ["O", 0.6306, 0.5355, 0.5106], ["P", 0.4064, 0.3419, 0.5709], ["O", 0.3258, 0.6904, 0.2183], ["O", 0.9917, 0.4906, 0.4915], ["O", 0.7255, 0.0418, 0.9039], ["O", 0.792, 0.7345, 0.9932], ["O", 0.2395, 0.8841, 0.3338], ["O", 0.048, 0.7401, 0.4973], ["O", 0.037, 0.4529, 0.8569], ["O", 0.8945, 0.945, 0.9689], ["O", 0.9063, 0.9941, 0.2555], ["O", 0.269, 0.7278, 0.4559], ["O", 0.6558, 0.7619, 0.1474], ["O", 0.5679, 0.9224, 0.5055], ["Al", 0.7036, 0.2213, 0.675], ["Al", 0.9362, 0.1203, 0.3236], ["O", 0.4949, 0.3547, 0.8992], ["O", 0.6634, 0.2808, 0.9942], ["O", 0.0195, 0.8412, 0.337], ["O", 0.1924, 0.7128, 0.0647], ["Al", 0.3373, 0.7724, 0.336], ["O", 0.4601, 0.8304, 0.0113], ["Al", 0.1569, 0.5104, 0.7989], ["Al", 0.9151, 0.8069, 0.0089], ["P", 0.7038, 0.6784, 0.0649], ["Al", 0.1241, 0.4319, 0.1636], ["O", 0.9012, 0.3246, 0.9374], ["O", 0.8367, 0.2127, 0.3455], ["O", 0.5219, 0.968, 0.1455], ["O", 0.4101, 0.0285, 0.9805], ["Al", 0.4111, 0.4108, 0.7922], ["O", 0.042, 0.1814, 0.2457], ["O", 0.781, 0.0362, 0.5247], ["P", 0.8013, 0.022, 0.0024], ["P", 0.6071, 0.2714, 0.4522], ["O", 0.6628, 0.2875, 0.7932]]}, "structure_after_r2scan": {"lattice_angstrom": [[12.125, 0.203, -0.002], [0.203, 12.354, 0.114], [-0.002, 0.114, 11.995]], "sites_fractional": [["Al", 0.8637, 0.4887, 0.157], ["O", 0.8377, 0.1492, 0.6804], ["O", 0.9288, 0.6649, 0.3562], ["O", 0.9264, 0.8242, 0.1607], ["O", 0.4856, 0.5263, 0.7574], ["O", 0.7293, 0.977, 0.0917], ["Al", 0.2201, 0.971, 0.2273], ["Al", 0.151, 0.8231, 0.4499], ["O", 0.1041, 0.5459, 0.6636], ["P", 0.1572, 0.2086, 0.2754], ["O", 0.9208, 0.5043, 0.0189], ["O", 0.8283, 0.4693, 0.3113], ["P", 0.4196, 0.9339, 0.0624], ["O", 0.5342, 0.679, 0.6246], ["O", 0.3125, 0.9293, 0.1251], ["O", 0.8128, 0.3506, 0.1503], ["O", 0.6101, 0.6536, 0.9871], ["P", 0.9797, 0.908, 0.2314], ["O", 0.0114, 0.0664, 0.4391], ["O", 0.2245, 0.816, 0.8989], ["P", 0.2875, 0.6308, 0.1224], ["Al", 0.6407, 0.9038, 0.1725], ["O", 0.6311, 0.0935, 0.6638], ["O", 0.4612, 0.3254, 0.6767], ["Al", 0.8089, 0.2718, 0.032], ["P", 0.9868, 0.4144, 0.959], ["O", 0.4548, 0.7147, 0.8135], ["O", 0.0856, 0.9483, 0.1808], ["O", 0.4577, 0.843, 0.3573], ["O", 0.5972, 0.1476, 0.4335], ["O", 0.3205, 0.2579, 0.5486], ["O", 0.1448, 0.9383, 0.5367], ["O", 0.5419, 0.9729, 0.8306], ["O", 0.1178, 0.3614, 0.5892], ["P", 0.4594, 0.0661, 0.8609], ["P", 0.5533, 0.6348, 0.499], ["O", 0.185, 0.5246, 0.4754], ["O", 0.1676, 0.6199, 0.8862], ["O", 0.2753, 0.4322, 0.8001], ["Al", 0.949, 0.5247, 0.3589], ["Al", 0.6724, 0.0058, 0.7809], ["O", 0.8395, 0.8168, 0.4698], ["P", 0.0986, 0.4815, 0.5568], ["O", 0.3843, 0.113, 0.7779], ["O", 0.3696, 0.4584, 0.546], ["O", 0.1229, 0.1288, 0.6018], ["P", 0.0675, 0.0353, 0.5474], ["Al", 0.1794, 0.2448, 0.5397], ["O", 0.1955, 0.3108, 0.2167], ["O", 0.7918, 0.9503, 0.7137], ["Al", 0.3062, 0.5934, 0.5201], ["Al", 0.7851, 0.3361, 0.2966], ["P", 0.5723, 0.8532, 0.4055], ["P", 0.4479, 0.6382, 0.7165], ["O", 0.3366, 0.6412, 0.6586], ["Al", 0.4733, 0.6993, 0.9588], ["O", 0.7556, 0.5896, 0.1285], ["O", 0.4915, 0.319, 0.4671], ["P", 0.846, 0.0327, 0.6352], ["P", 0.5892, 0.2691, 0.9009], ["Al", 0.6436, 0.044, 0.5238], ["O", 0.2415, 0.5208, 0.1511], ["P", 0.1551, 0.73, 0.9411], ["O", 0.1556, 0.2308, 0.3997], ["O", 0.2342, 0.1095, 0.2528], ["O", 0.0843, 0.3798, 0.0355], ["O", 0.3796, 0.6207, 0.0355], ["O", 0.0309, 0.7565, 0.9551], ["O", 0.6464, 0.326, 0.3415], ["O", 0.4374, 0.6377, 0.4439], ["O", 0.0131, 0.4889, 0.2283], ["O", 0.5384, 0.1537, 0.9166], ["O", 0.6145, 0.7363, 0.4434], ["O", 0.8439, 0.1342, 0.05], ["O", 0.649, 0.9018, 0.3193], ["O", 0.6814, 0.2893, 0.5493], ["P", 0.9402, 0.7617, 0.4317], ["O", 0.9709, 0.9978, 0.6299], ["O", 0.6212, 0.5362, 0.4955], ["P", 0.4061, 0.3426, 0.5641], ["O", 0.3297, 0.6852, 0.2268], ["O", 0.9878, 0.4892, 0.4948], ["O", 0.7356, 0.0571, 0.8977], ["O", 0.7937, 0.7421, 0.9926], ["O", 0.237, 0.8751, 0.335], ["O", 0.0398, 0.7467, 0.5092], ["O", 0.0317, 0.4487, 0.8468], ["O", 0.8959, 0.9498, 0.9736], ["O", 0.9008, 0.0013, 0.2596], ["O", 0.256, 0.7212, 0.4608], ["O", 0.6555, 0.7673, 0.1461], ["O", 0.573, 0.9251, 0.5079], ["Al", 0.7049, 0.2171, 0.6732], ["Al", 0.9377, 0.1243, 0.3239], ["O", 0.4939, 0.3505, 0.8999], ["O", 0.6665, 0.2815, 0.9981], ["O", 0.015, 0.8467, 0.3449], ["O", 0.1898, 0.7037, 0.0741], ["Al", 0.3398, 0.7631, 0.3485], ["O", 0.4528, 0.8297, 0.0076], ["Al", 0.1545, 0.508, 0.7994], ["Al", 0.9147, 0.8125, 0.0138], ["P", 0.7055, 0.6854, 0.0634], ["Al", 0.1314, 0.4306, 0.1615], ["O", 0.9083, 0.3204, 0.9408], ["O", 0.843, 0.2212, 0.3532], ["O", 0.5126, 0.9671, 0.1383], ["O", 0.398, 0.0249, 0.9702], ["Al", 0.4122, 0.4078, 0.7895], ["O", 0.0404, 0.1818, 0.2388], ["O", 0.7902, 0.0322, 0.5207], ["P", 0.8021, 0.0293, 0.0036], ["P", 0.6099, 0.2699, 0.4466], ["O", 0.6588, 0.2741, 0.7946]]}, "run_times": ["r²SCAN and HSE06 on the channel's crystal in our DFT code (8 atoms): 279 s on 16 vCPUs (AMD EPYC).", "melt, quench and vibrations of the glass with PET-MAD, 6 runs (114 atoms): 1,860 to 2,666 s each on 4 vCPUs (AMD EPYC, Intel Xeon).", "r²SCAN relaxation of the glass in our DFT code, 6 runs (114 atoms): 264 to 468 s each on 16 vCPUs (AMD EPYC, Intel Xeon).", "levels of the glass in our DFT code, once with HSE06 and twice with dielectric-dependent PBE0, 6 runs (114 atoms): 201 to 422 s each on 16 vCPUs (AMD EPYC).", "melt and quench of the insulator on the channel with PET-MAD, 10 runs (256 atoms): 673 to 1,844 s each on 16 vCPUs (AMD EPYC, Intel Xeon).", "r²SCAN relaxation of the stack in our DFT code, 10 runs (256 atoms): 275 to 717 s each on 16 vCPUs (AMD EPYC, Intel Xeon)."]}